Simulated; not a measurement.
{"formula": "CaCu2GaF8", "space_group": "C2/m", "property": "surface energy and work function", "of": {"face": "(0 1 0)", "termination": "2 F, with CaCu2GaF4 at 1.28 Å beneath it as cut"}, "method": {"name": "r²SCAN on a slab", "program": "dft", "known_error": "In our r²SCAN tests on four faces of Fe and Ni, work functions were 0.25 to 1.0 eV too low, and Fe's mean surface energy matched measurement; other magnets' are untested."}, "notes": ["The slab was started in the crystal's magnetic order, and no other was tried at the face.", "The surface stress is rough: in our test on one face of a metal, it went from 0.8 to 1.9 N/m with the mesh and the thickness.", "The moments are sizes, for each element's outermost atoms, however deep those lie. Each is within a sphere whose radius is about 0.4 of its atom's shortest bond, so a change in that bond at the face changes the value by that alone.", "The cut breaks 8.8 Cu–F (2.09 Å) bonds per nm², for the two new faces together.", "The slab is bare and stoichiometric. A learned potential (PET-OMat) chose its cut and starting positions, from which r²SCAN relaxed it. A reconstruction may have been missed, and no other thickness was tried.", "The remaining notes are on the crystal's structure and ground state.", "Without a U, r²SCAN can turn an insulating oxide or halide with moments into a metal.", "r²SCAN can give a metal moments that are too large, or that the real one lacks, and can choose the wrong order."], "caution": "Some of these results are doubtful; see the notes after them.", "structure": {"cell": {"a": 6.893, "b": 6.727, "c": 6.633, "beta": 95.32}, "sites": [["Ca", "2a", 0, 0, 0], ["Cu", "4i", 0.4836, 0, 0.7425], ["Ga", "2c", 0, 0, 0.5], ["F", "4i", 0.2755, 0, 0.518], ["F", "4i", 0.3186, 0, 0.0277], ["F", "8j", 0.0042, 0.1909, 0.7129]], "relaxed_in": "r²SCAN", "starting_structure": "a calculated one from the Alexandria database", "slab": {"atoms": 48, "thickness_A": 13.5, "surface_cell": {"a": 6.63, "b": 6.89, "gamma": 84.7}}}, "values": {"surface_energy_J_per_m2": 0.25, "work_function_eV": 5.49, "tensile_surface_stress_averaged_over_directions_N_per_m": 1.0, "outer_atoms_move_out_from_slab_middle_A": {"F": 0.0}, "moment_within_spheres_of_topmost_atoms_μB": {"Cu": 0.35}, "their_moment_within_spheres_in_the_crystal_μB": {"Cu": 0.43}}, "ground_state": {"method": "r²SCAN", "program": "dft", "energy_above_hull_meV_per_atom": 83, "magnetic_order": "ferromagnetic", "kind_of_order_is_decided_in_this_method": false}, "notes_on_the_results": {"notes": ["The atoms of so soft a crystal can stay where the learned potential left them, with forces under the limit, so the outer atoms' moves are unsure.", "The remaining notes are on the crystal's structure and ground state.", "The magnetic order is undecided, since the lowest states are too close to rank with confidence.", "The ground state's Fermi level lies about 0.2 eV above a gap of about 0.7 eV, with 1 electron between them for every 12 atoms, and about 0.1 eV below a gap of about 1.4 eV, with 1 hole between them for every 12 atoms."]}, "run_times": {"this_property": ["The learned potential PET-OMat, first guess at the structure, which DFT may not use (12 atoms): 9 s on 4 vCPUs (AMD EPYC).", "The learned potential PET-OMat, screening and relaxations of candidate slabs, 3 runs (at most 96 atoms): from 3.5 min (1 face) to 9.9 min (13 faces) on 16 vCPUs (AMD EPYC), summing to 17 min.", "r²SCAN relaxation in a fixed cell, 3 runs (spin-polarised, cell with vacuum): from 1.9 min (36 atoms, 48 k-points, 6 steps) to 4.9 min (72 atoms, 20 k-points, 7 steps) on 16 vCPUs, summing to 9.7 min.", "r²SCAN single point, 6 runs (spin-polarised): from 50 s (12 atoms, 1,512 k-points) to 3.3 min (72 atoms, 42 k-points, cell with vacuum) on 16 vCPUs, summing to 13 min.", "Together these used 11 vCPU-hours.", "These runs were for 3 cuts of its faces together."]}}